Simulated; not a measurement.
{"formula": "CeYN2", "space_group": "R-3m", "property": "band gap", "method": {"name": "HSE06, without phonons or spin–orbit coupling", "program": "dft", "known_error": "In our tests HSE06 left no gap in two magnets that are measured to have one of about 1 eV or more."}, "notes": ["The calculation keeps the crystal's symmetry, so it could miss a gap that needs orbitals or charges to order, or atoms to pair.", "The remaining notes are on the crystal's structure and ground state.", "r²SCAN leaves the 4f electron of trivalent Ce at the Fermi level, which can make an insulator a metal. A partly filled 4f shell has several states in r²SCAN, and a calculation can end in one that is up to 0.1 eV per atom above the lowest.", "r²SCAN can give a metal moments that are too large, or that the real one lacks, and can choose the wrong order."], "caution": "The crystal's structure or ground state is in some doubt; see the notes after the results.", "values": {"band_gap_eV": 0.0, "sizes_of_the_largest_moments_within_atomic_spheres_μB": {"Ce": 0.85}}, "structure": {"cell": {"a": 3.523, "c": 17.331}, "sites": [["Ce", "3a", 0, 0, 0], ["Y", "3b", 0, 0, 0.5], ["N", "6c", 0, 0, 0.2483]], "relaxed_in": "r²SCAN", "starting_structure": "a calculated one from the Alexandria database"}, "ground_state": {"method": "r²SCAN", "program": "dft", "energy_above_hull_meV_per_atom": 14, "band_gap_eV": 0.0, "magnetic_order": "antiferromagnetic", "kind_of_order_is_decided_in_this_method": false}, "notes_on_the_results": {"notes": ["The remaining notes are on the crystal's structure and ground state.", "The magnetic order is undecided, since the lowest states are too close to rank with confidence."]}, "run_times": {"this_property": ["HSE06 single point with band energies (8 atoms, 128 k-points, bands at 3 k-points, spin-polarised): 3.6 min on 16 vCPUs (Intel Xeon).", "PBEsol+U single point, 3 runs (8 atoms, 16 k-points, spin-polarised): 11 to 41 s each on 4 vCPUs (Intel Xeon), summing to 64 s.", "PBEsol+U search for the lowest filling of the orbitals (8 atoms, 16 k-points, spin-polarised, light settings): 85 s on 4 vCPUs (Intel Xeon).", "HSE06 single point with band energies, with its SCF unconverged, 2 runs (8 atoms, 128 k-points, bands at 3 k-points, spin-polarised): 2.2 to 3.2 min each on 16 vCPUs (Intel Xeon).", "Together these used 2.6 vCPU-hours."]}}